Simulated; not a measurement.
{"formula": "Zr2RuGe2", "space_group": "C2/m", "property": "Bader charges", "method": {"name": "r²SCAN, with Bader's analysis of the density", "program": "our DFT code", "known_error": "In our tests on over 100 crystals, our DFT code's and VASP's mean charges of an element differed by 0.01 e in the median, and by about 0.3 e at most, in perchlorates, where our DFT code's match a calculation with all the electrons."}, "notes": ["Sites are numbered by element in the order of the structure's list, and are given only where an element's atoms differ by 0.05 e or more.", "A Bader charge is not an oxidation state: in a salt it's usually smaller, and in an alloy it also counts how the atoms share the space.", "Our own script averages the atoms' charges, and gives any maximum of the density on a bond between two like atoms of a non-metal or metalloid to those atoms.", "Electrons between the atoms, as in an electride, count as an atom's unless the density has a maximum there."], "values": {"mean_charges_e": {"Zr": 1.46, "Ru": -0.98, "Ge": -0.97}, "charges_of_unlike_sites_e": {"Zr1": 1.56, "Zr2": 1.36, "Ge1": -0.57, "Ge2": -1.37}, "mean_basin_volumes_Å3": {"Zr": 15.4, "Ru": 19.1, "Ge": 19.6}}, "structure": {"cell": {"a": 10.194, "b": 4.093, "c": 9.69, "beta": 118.06}, "sites": [["Zr", "4i", 0.0021, 0, 0.326], ["Zr", "4i", 0.1822, 0, 0.1], ["Ru", "4i", 0.2786, 0, 0.627], ["Ge", "4i", 0.3578, 0, 0.4216], ["Ge", "4i", 0.4766, 0, 0.1224]], "relaxed_in": "r²SCAN", "starting_structure": "a calculated one from the Alexandria database"}, "ground_state": {"method": "r²SCAN", "program": "our DFT code", "energy_above_hull_meV_per_atom": 60, "magnetic_order": "none"}, "run_times": {"this_property": ["Our DFT code, r²SCAN single point with Bader charges (10 atoms, 540 k-points): 12 s on 16 vCPUs (AMD EPYC)."]}}